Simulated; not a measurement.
{"material": "amorphous As₂₁Ge₂₁S₅₈", "nominal_atomic_percent": {"As": 21.0, "Ge": 21.0, "S": 58.0}, "how_its_cells_were_made": "A learned potential (a NEP) cooled 6 melts of about 100 atoms (starting temperature 1200 K) at 0.7 K/ps, under 0.3 GPa, and another, PET-MAD, annealed them. VASP, in r²SCAN+rVV10 without spin, then relaxed each glass's atoms and volume at 0 K. The melts were cooled under a load, which was chosen to bring six trial glasses near their measured densities. So fast a quench leaves more disorder than a real glass has, and the composition may really crystallise or unmix.", "cell": "Number 2 of 6. One cell's values scatter about the glass's.", "atoms_in_the_cell": {"As": 22, "Ge": 22, "S": 60}, "structure": {"method": "A learned potential's quench, last relaxed in r²SCAN+rVV10 by our DFT code.", "cubic_cell_side_angstrom": 14.067, "positions_angstrom": {"As": [[1.51, 7.21, 9.72], [12.03, 7.56, 1.92], [3.16, 11.37, 5.82], [10.18, 0.37, 4.86], [7.43, 13.84, 11.32], [0.84, 2.4, 4.16], [8.99, 3.65, 12.59], [3.19, 6.95, 0.32], [7.59, 5.3, 11.34], [12.44, 3.09, 3.91], [6.82, 8.81, 13.19], [5.49, 6.7, 13.0], [9.01, 12.33, 9.97], [10.09, 6.07, 3.87], [7.28, 9.15, 10.75], [8.09, 7.14, 9.31], [1.44, 1.55, 11.12], [1.1, 1.8, 1.76], [12.97, 10.79, 7.64], [3.22, 5.82, 10.9], [0.66, 13.54, 2.48], [6.54, 2.99, 8.64]], "Ge": [[4.72, 4.96, 2.66], [11.4, 11.09, 0.65], [6.58, 0.1, 0.4], [5.02, 0.18, 7.19], [10.9, 7.92, 8.18], [13.61, 9.28, 13.89], [1.25, 11.82, 12.16], [8.03, 12.67, 6.66], [12.17, 2.66, 11.17], [2.04, 13.6, 6.12], [7.87, 5.17, 3.62], [12.32, 13.88, 2.19], [3.22, 0.34, 13.86], [6.17, 10.37, 4.44], [8.58, 9.02, 1.98], [1.99, 6.47, 7.44], [1.22, 12.29, 9.29], [8.9, 1.76, 10.97], [13.32, 7.85, 5.54], [0.29, 4.07, 8.93], [5.15, 6.85, 5.59], [6.63, 2.17, 2.54]], "S": [[0.29, 0.24, 4.75], [5.29, 1.1, 9.18], [11.75, 9.93, 12.85], [13.46, 7.1, 0.22], [8.7, 2.37, 8.81], [4.23, 6.2, 7.52], [8.32, 13.41, 13.36], [11.71, 1.96, 2.09], [11.63, 1.94, 5.68], [10.2, 6.58, 9.82], [6.05, 3.79, 10.72], [0.91, 4.59, 6.84], [12.05, 6.55, 6.79], [4.61, 7.58, 11.12], [2.17, 3.08, 9.6], [9.42, 11.07, 1.65], [9.03, 8.75, 7.53], [10.15, 13.35, 6.86], [9.59, 8.28, 3.86], [9.12, 10.4, 11.14], [12.59, 2.76, 8.96], [8.66, 7.82, 0.1], [11.46, 12.81, 3.94], [4.86, 12.93, 13.69], [6.39, 9.44, 2.41], [10.83, 5.64, 1.77], [12.62, 9.97, 5.57], [5.01, 3.08, 3.81], [11.13, 4.31, 12.22], [3.5, 1.18, 5.9], [13.82, 5.89, 10.09], [1.18, 10.49, 8.01], [13.62, 12.28, 10.79], [11.63, 13.25, 0.18], [4.38, 12.11, 7.61], [7.02, 5.63, 5.66], [14.03, 2.71, 12.39], [8.16, 11.25, 4.94], [3.75, 6.51, 3.92], [3.26, 2.0, 12.39], [1.18, 13.41, 13.76], [13.62, 7.01, 3.49], [6.86, 14.02, 2.61], [3.33, 4.73, 0.99], [0.92, 0.0, 8.02], [6.66, 5.69, 1.84], [4.55, 11.91, 4.1], [5.47, 9.03, 6.11], [1.47, 8.03, 5.95], [8.47, 3.02, 3.43], [6.87, 0.39, 5.98], [1.46, 9.71, 12.84], [12.41, 9.24, 9.16], [7.3, 11.81, 8.57], [2.93, 12.19, 10.75], [10.95, 0.82, 11.16], [13.28, 10.45, 1.74], [3.3, 1.21, 1.82], [1.87, 6.32, 12.73], [6.29, 2.33, 0.31]]}}, "density": {"method": "The volume that VASP's r²SCAN+rVV10 gave after the learned potential's quench.", "known_error": "It was about 4% under the measured density in 32 chalcogenide glasses and films.", "g_per_cm3": 3.08}, "thermal_conductivity": {"method": "Calculated by the harmonic theory of Allen and Feldman, in r²SCAN+rVV10 without spin, by our plane-wave PAW DFT code. That relaxed the cell's atoms again at its volume, to 0.003 eV/Å, and found its force constants by perturbation theory, at 300 eV and Γ. They were interpolated to 4×4×4 wavevectors, with the long-ranged forces of the Born charges. A mode's diffusivity sums its couplings to the others by the heat flux, and we gave that sum's delta function a Gaussian's standard deviation of 0.56 meV, which is four spacings of the lower half of the modes. The modes have Bose–Einstein statistics, and the structure is frozen at every temperature. Anharmonicity, the long free paths of sound waves, any electrons' heat and a film's interfaces are left out.", "known_error": "It usually reads low, and it failed its check on changes. For about 35 chalcogenide glasses and films at room temperature, it gave a median of about 0.75 of the measured value, and 0.6 to 1.15 for eight in ten. Most bulk selenides read about 0.7, as did Ge₂Sb₂Te₅, the best-measured film, while one laboratory's films and two Te-rich glasses mostly read high. It followed the changes among bulk Ge–Ga–Se glasses, but among like tellurides it did worse than assuming none. Other temperatures are unchecked, and many such glasses soften or crystallise below 600 K.", "at_300_k_w_per_m_k": 0.213, "along_x_y_and_z_at_300_k_w_per_m_k": [0.227, 0.175, 0.236], "by_temperature_w_per_m_k": {"100 K": 0.17, "150 K": 0.191, "200 K": 0.202, "250 K": 0.209, "300 K": 0.213, "400 K": 0.217, "500 K": 0.219, "600 K": 0.22}}, "dielectric_response": {"method": "Perturbation theory in r²SCAN+rVV10 by our DFT code, on one shifted k-point, with the ions' part from the harmonic modes at Γ. One soft mode can dominate that part in a cell.", "known_error": "These weren't checked against measurements, and defect levels in a quenched cell's gap can inflate them. In 99 chalcogenide cells the electronic constant was a median 6% above that of a method in VASP, and the static one 9%.", "electronic_dielectric_constant": 5.83, "static_dielectric_constant": 11.2, "mean_born_charges_e": {"As": 1.08, "Ge": 2.63, "S": -1.36}}, "run_times": ["r²SCAN+rVV10 relaxation, perturbation theory with a field and Allen–Feldman sums in our DFT code (104 atoms): 708 s on 16 vCPUs (AMD EPYC)."]}